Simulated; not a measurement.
{"formula": "Cs2Zn(SO4)2·6H2O", "space_group": "P2_1/c", "property": "a calculation that gave no result", "of": {"calculation": "Bader's analysis"}, "method": {"name": "Bader's analysis, for the crystal as relaxed in r²SCAN", "program": "dft"}, "notes": ["The remaining notes are on the crystal's structure and ground state.", "The gap in r²SCAN is typically 20 to 30% too narrow, by our tests."], "structure": {"cell": {"a": 6.37, "b": 12.784, "c": 9.281, "beta": 106.84}, "sites": [["Cs", "4e", 0.355, 0.1449, 0.6291], ["Zn", "2a", 0, 0, 0], ["H", "4e", 0.0163, 0.6826, 0.6529], ["H", "4e", 0.0741, 0.5962, 0.7773], ["H", "4e", 0.0875, 0.1294, 0.2354], ["H", "4e", 0.3176, 0.0991, 0.2092], ["H", "4e", 0.3083, 0.6392, 0.5235], ["H", "4e", 0.3329, 0.5603, 0.4026], ["S", "4e", 0.2588, 0.6455, 0.1047], ["O", "4e", 0.0105, 0.1089, 0.8278], ["O", "4e", 0.0579, 0.6817, 0.1413], ["O", "4e", 0.1615, 0.1127, 0.1593], ["O", "4e", 0.1995, 0.5788, 0.9689], ["O", "4e", 0.294, 0.5644, 0.4972], ["O", "4e", 0.3865, 0.7373, 0.0811], ["O", "4e", 0.3972, 0.5833, 0.2331]], "relaxed_in": "r²SCAN", "starting_structure": "a measured one from the Crystallography Open Database"}, "ground_state": {"method": "r²SCAN", "program": "dft", "energy_above_hull_meV_per_atom": 0, "magnetic_order": "none"}, "notes_on_the_results": {"notes": ["The DFT code has no result, since this run didn't finish."]}, "run_times": {"this_calculation": ["r²SCAN single point with Bader charges, stopped by an error, 3 runs (62 atoms, 63 k-points): 4.6 to 6.0 min each on 16 vCPUs (AMD EPYC), summing to 15 min."]}}